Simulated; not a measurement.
{"fragment": "Al(C2H5)3", "formula": "AlC6H15", "covered_by": "PF3*, 2 in the cell, or 2.1 a nm²", "face": "NiAl(110)", "about": "Part of a network of reactions for the thermal atomic layer deposition of NiAl on itself. The slab was cut from the crystal at rev-vdW-DF2's lattice (a = 2.881 Å), and is 6.2 Å thick, with its lowest 50% of atoms held and Al and Ni outermost. In rev-vdW-DF2 it had the lowest surface energy of 8 endings of 5 low-index faces that aren't polar, each in its smallest cell, at chemical potentials midway between those of the film's equilibria with its two neighbouring solids. In rev-vdW-DF2's tests of this slab with Cl, CO and an adatom, a finer k-mesh than the energies' moved an energy of adsorption by up to 0.02 eV (1.2%), a wider cell (where the site was the same) by 0.01 eV (1.1%), and more held layers by 0.04 eV (2.9%), where the percentages are of those energies' mean size.", "method": "Plane-wave PAW DFT in our DFT code. rev-vdW-DF2 made the structures and vibrations, from starts that learned potentials proposed, and r²SCAN+rVV10, optB88-vdW and RPBE are single points on those structures. optB88-vdW is close kin to rev-vdW-DF2, so their agreement shows little. RPBE has no dispersion, so it binds large fragments too weakly, to the slab and to each other. A star marks what is adsorbed. Energies are electronic, with no zero-point energy unless they say so. PET-MAD ran with D3 dispersion. The slab is Al32Ni32, with its lowest 32 atoms held, in a cell of 0.94 nm² by 27.5 Å, with a dipole correction. Its k-mesh is 2×2 shifted for structures and 3×3 for energies, which are extrapolated from a Gaussian smearing of 0.2 eV. Each energy had a search for lower electronic states. rev-vdW-DF2's also tested for a magnet, and the other methods have spin only where it found one. In a bond or a structure the slab's atoms are marked (s) and the layer's (l), and z is from the slab's highest atom under the layer alone. Atoms count as bonded within 1.22 times the sum of their covalent radii plus 0.1 Å, and hollows of different stacking aren't told apart. Wavenumbers are with the slab held still, so by the reduced mass the stretch of a bond to one of its atoms is too low, by up to about half where that atom is much the lighter. The layer is held still too, so the stretch of a heavy atom's bond to one of its light atoms can be several times too low. The layer's copies are spectators, and whatever the equation names is added to them. Every structure has that same count, which stay whole on the slab but are arranged anew, and its energy is taken against the layer alone, as its own search arranged it, which needn't be the lowest way. What is added can squeeze the spectators into the rest of a small cell, which can cost more than on a wide face at this coverage. Only a metal atom that is added, bare or in a complex, may bond to spectators, and not if one of its ligands is their like. Any other bond to one counts as another species, and so as another step. Whether such a layer would form, or last at a process's temperature, isn't tested here.", "the_layer_alone_in_rev-vdW-DF2": {"copies_by_their_bonds": {"P to 1 Ni": 2}}, "known_errors": ["Against 9 binding energies of H, O and small molecules on Ru, Rh and Ir, derived from measurements, the mean absolute error was 0.33 eV (29% of the mean size) in rev-vdW-DF2, 0.49 (43%) in r²SCAN+rVV10, 0.33 (29%) in optB88-vdW and 0.29 (25%) in RPBE. In rev-vdW-DF2, all of them were too strong. RPBE's error is mostly that of NH₃ and two alkanes, which it binds too weakly or not at all. In rev-vdW-DF2, 7 differences between them of over 0.2 eV (0.61 on average) were 25% off, and 100% had the right sign. So rev-vdW-DF2 missed our pass mark (0.2 eV and 25%, with differences under 50% off and 85% right in sign). Trends between faces are barely tested. No measured case had a halogen, a precursor or a large ligand, or was on Mo or a compound.", "In all 26 whole reactions that were checked against tabulated enthalpies (of metal halides, carbonyls and RuO₄), all four methods put the way from the gaseous precursor to the film too far uphill, by a mean 1.6 to 1.9 eV a molecule (47% to 57% of the mean size). Their spread doesn't show this error, and how it's shared among the steps is unknown.", "That check is of clean faces. Among spectators only two values were checked, water's binding among O on Ru and CO's barrier to burning among O on Rh (with 0.44 of a layer, against the measured 0.5), and the mean absolute error was 0.18 eV (20% of the mean size) in rev-vdW-DF2, 0.33 (37%) in r²SCAN+rVV10, 0.18 (21%) in optB88-vdW and 0.27 (30%) in RPBE. These are too few for a pass.", "A lower arrangement may exist. A fragment that is no step's reactant has seldom had such a start.", "Of 161 random states and tops on covered faces, a search twice as long from another seed found one lower by over 0.1 eV for 29 (18%), by 1.12 eV at most, and only a higher one for 25. It found one for 1 of the 2 that had none.", "In 14 random cases with no spin in the narrower cells, VASP's r²SCAN+rVV10 gave the saddles' heights over their two ends within 0.008 eV of this program's on average (1.0% of their mean size), and 0.04 eV at worst."], "search": "The learned potential PET-MAD relaxed 56 starts, and then 32 changes to the lowest. The starts brought the free molecule down onto the layer or into a hole in it, or took its poses from the clean face, so a lower form may lie behind a barrier. Some were set aside, as a spectator broke up (1 start). Another learned potential relaxed the lowest again. DFT relaxed 6 of the proposed structures.", "reaction": "Al(C2H5)3(g) → Al(C2H5)3*", "its_energy_eV": {"covered": {"rev-vdW-DF2": -1.11, "r²SCAN+rVV10": -1.3, "optB88-vdW": -1.27, "RPBE": 0.72, "range": "2.02 eV, 184% of their mean size (0.19 eV without RPBE)", "signs": "differ, but only by RPBE's"}, "clean": {"rev-vdW-DF2": -1.2, "r²SCAN+rVV10": -1.37, "optB88-vdW": -1.25, "RPBE": 0.16}}, "rise_from_the_clean_face_eV": {"rev-vdW-DF2": 0.09, "r²SCAN+rVV10": 0.08, "optB88-vdW": -0.02, "RPBE": 0.56, "range": "0.58 eV, 309% of their mean size (0.11 eV without RPBE)", "signs": "too near zero to tell"}, "entrance": "PET-MAD pressed the molecule through the layer onto the slab and lifted it off in several ways, and DFT relaxed only the highest point of the lowest one or two, with the height of its centre held and springs that keep its bonds from stretching far, which can raise it. A point whose layer then moved by over 0.8 Å is passed over, so the easiest way in may be lower. It lay 3.6 Å from the slab, and at -0.35 eV against the free molecule in rev-vdW-DF2. So no clear barrier over the gas was seen, but the potential may hide one further in.", "in_rev-vdW-DF2": {"bonded": "Al to 1 Al and 1 Ni; C to 1 Al", "bonded_on_the_clean_face": "Al to 2 Al and 2 Ni; C to 1 Al", "bonds_to_the_slab_Å": {"Al1–Ni(s)": [2.53], "Al1–Al(s)": [2.73], "C16–Al(s)": [2.17]}, "own_bonds_Å": {"Al1–C2": 2.01, "C2–C5": 1.53, "Al1–C9": 1.99, "C9–C12": 1.54, "Al1–C16": 2.33, "C16–C19": 1.53}, "bader_charge_e": -0.08, "bader_charges_e": {"Al1": 2.06, "C2": -0.62, "C5": 0.03, "C9": -0.63, "C12": 0.03, "C16": -0.77, "C19": 0.02}, "work_function_eV": {"the_layer_alone": 5.13, "with_it": 4.83}, "wavenumbers_cm-1": "56 67 75 82 96 101 119 125 143 157 179 189 212 218 227 234 283 312 360 511 518 582 604 619 872 889 894 924 933 948 974 978 991 1142 1153 1171 1189 1204 1212 1349 1355 1359 1377 1388 1393 1415 1423 1433 1439 1444 1452 2845 2853 2884 2885 2902 2917 2941 2955 2962 2976 2985 2986 3002 3004 3014", "to_the_nearest_spectators_Å": ["H10–P(l) 2.81", "H11–P(l) 3.00"], "structure_Å": "Al1 0.00 0.00 2.13; C2 0.70 1.57 3.17; H3 0.98 1.12 4.14; H4 1.62 1.96 2.72; C5 -0.29 2.71 3.42; H6 -0.62 3.19 2.48; H7 -1.20 2.37 3.93; H8 0.16 3.51 4.03; C9 -1.38 -1.04 3.11; H10 -1.34 -2.07 2.75; H11 -2.39 -0.68 2.87; C12 -1.19 -1.01 4.64; H13 -0.20 -1.39 4.94; H14 -1.28 0.01 5.04; H15 -1.94 -1.63 5.15; C16 1.72 -1.54 2.39; H17 1.57 -0.81 3.21; H18 2.80 -1.38 2.17; C19 1.52 -2.95 2.96; H20 1.95 -3.71 2.29; H21 2.02 -3.06 3.94; H22 0.46 -3.20 3.09; Al(s) 1.30 -1.50 0.25; Ni(s) 0.36 0.84 -0.23; P(l) -3.25 -4.03 2.10; P(l) -4.70 1.07 2.08"}, "run_times": ["a search for a fragment's layers with the learned potential PET-MAD (96 atoms): 1,125 s on 16 vCPUs (AMD EPYC).", "anneals by molecular dynamics, and relaxations with a learned potential, and not DFT (72 atoms): 97 s on one shared H100.", "relaxations with a learned potential, and not DFT, 2 runs (72 to 94 atoms): 1 to 2 s each on one shared H100.", "rev-vdW-DF2 relaxation of a slab in our DFT code, 11 runs (72 to 94 atoms): 40 to 351 s each on 16 vCPUs (AMD EPYC, Intel Xeon).", "rev-vdW-DF2 single point on a slab in our DFT code, with a search for lower electronic states, 5 runs (72 to 94 atoms): 26 to 842 s each on 16 vCPUs (AMD EPYC, Intel Xeon).", "a search for a fragment's poses with the learned potential PET-MAD (86 atoms): 946 s on 16 vCPUs (AMD EPYC).", "a search for a fragment's poses among spectators with the learned potential PET-MAD (94 atoms): 930 s on 16 vCPUs (Intel Xeon).", "r²SCAN+rVV10 single point on a slab in our DFT code, with a search for lower electronic states, 3 runs (72 to 94 atoms): 98 to 287 s each on 16 vCPUs (AMD EPYC, Intel Xeon).", "optB88-vdW single point on a slab in our DFT code, with a search for lower electronic states, 3 runs (72 to 94 atoms): 31 to 46 s each on 16 vCPUs (AMD EPYC).", "RPBE single point on a slab in our DFT code, with a search for lower electronic states, 3 runs (72 to 94 atoms): 41 to 133 s each on 16 vCPUs (AMD EPYC, Intel Xeon).", "rev-vdW-DF2 force constants of an adsorbate by finite differences in our DFT code, 4 runs (94 atoms): 376 to 545 s each on 16 vCPUs (AMD EPYC, Intel Xeon).", "rev-vdW-DF2 relaxation with a molecule's height held in our DFT code, with the learned potential PET-MAD choosing the steps, 2 runs (94 atoms): 174 to 263 s each on 16 vCPUs (AMD EPYC, Intel Xeon)."]}